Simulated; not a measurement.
{"formula": "Y4RhGa", "space_group": "C2/c", "property": "altermagnetism and spin splitting", "method": {"name": "r²SCAN", "program": "dft", "known_error": "Its classing of a given order agreed with a second analysis for all 137 antiferromagnets in our tests, so it is as sure as the calculated order and structure."}, "caution": "The crystal's structure or ground state is in some doubt; see the notes after the results.", "structure": {"cell": {"a": 8.922, "b": 13.434, "c": 6.183, "beta": 121.34}, "sites": [["Y", "8f", 0.1229, 0.1828, 0.0932], ["Y", "8f", 0.21, 0.4367, 0.3009], ["Rh", "4e", 0, 0.9998, 0.25], ["Ga", "4e", 0, 0.6308, 0.25]], "relaxed_in": "r²SCAN", "starting_structure": "a calculated one from the Alexandria database"}, "values": {"is_altermagnet": false, "largest_spin_moment_within_a_sphere_μB": 0.08}, "ground_state": {"method": "r²SCAN", "program": "dft", "energy_above_hull_meV_per_atom": 68, "magnetic_order": "antiferromagnetic"}, "notes_on_the_results": {"notes": ["In the calculated order, spins are opposed in half of the Rh–Y1 pairs at 3.05 Å and in all of the Rh–Rh pairs at 3.09 Å. An element's sites are numbered as they come in the structure. The real crystal's pattern can be another.", "It isn't an altermagnet, since a translation takes one spin's atoms to the other's, which makes the two spins' bands the same at every k-point. None of the orders that were searched is one.", "The remaining notes are on the crystal's structure and ground state.", "Only some starts reach its moments, and DFT often gives such a metal moments that the real one lacks, so this one's may not be real."]}}